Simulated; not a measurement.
{"formula": "C16H14K2N6O5", "space_group": "C2", "property": "relaxed structure and formation energy", "method": {"name": "r²SCAN+rVV10", "program": "dft", "known_error": "On molecular and organic crystals with hydrogen in our tests, none with a Hubbard U, it put 14 formation energies 0.1 eV per atom below their measured enthalpies, and made volumes 5% too small, on average. Its competing phases and elements may have used one too. Put on one zero, their energies agreed within 0.13 meV per atom in nine of ten, but about one magnetic run in fifty ended in another state."}, "notes": ["The hull is built from a list of measured and predicted phases of these elements, in the same method. Most of those were relaxed by a learned potential and then loosely by DFT, which in a few left the potential's cell as it was.", "The formation energy leaves out zero-point energy, which matters with so much hydrogen.", "An organic compound can lie far above the hull and still keep, since its bonds change only over high barriers.", "The groups are judged by their atoms' distances, and leave out bonds to metals.", "A label such as C1 counts that element's sites, in the structure's order.", "The formation energy is relative to bcc K, graphite, O₂ molecules, N₂ molecules and H₂ molecules.", "Our list of phases has no other structure of this formula, so none was compared.", "The gap in r²SCAN+rVV10 is typically 20 to 30% too narrow, by our tests."], "values": {"formation_energy_eV_per_atom": -0.344, "energy_above_hull_meV_per_atom": 212, "cohesive_energy_eV_per_atom": 5.02, "band_gap_eV": 3.27, "gap_is_direct": false, "least_direct_gap_eV": 3.49, "density_g_per_cm3": 1.68, "volume_Å3_per_atom": 10.32, "magnetic_order": "none", "covalent_groups_of_non_metals_per_formula_unit": {"C8H6N3O2": 2, "H2O": 1}, "dimensions_of_bonding": 2, "is_polar": true, "nearest_neighbours_Å": {"O–H": 0.98, "C–H": 1.08, "C–O": 1.25, "N–N": 1.3, "C–N": 1.36, "K–O": 2.68}, "neighbours": {"K": "5 O at 2.68 to 2.78 Å and 1 N at 2.90 Å [1 more O at 3.30 Å]", "C1, C3, C7 and C8": "1 H at 1.08 Å and 2 C at 1.38 to 1.41 Å (C–C–C 116 to 122°)", "C2 and C4": "1 N at 1.36 to 1.37 Å and 2 C at 1.40 to 1.41 Å", "C5": "2 O at 1.25 Å (127° apart) and 1 C at 1.54 Å", "C6": "2 H at 1.09 Å (109° apart), 1 N at 1.44 Å and 1 C at 1.54 Å (N–C–C 113°)", "O1": "2 H at 0.98 Å (104° apart) and 2 K at 2.72 Å (K–O–K 101°)", "O2": "1 C at 1.25 Å and 1 K at 2.75 Å", "O3": "1 C at 1.25 Å and 3 K (1 at 2.68, 1 at 2.77 and 1 at 2.78 Å)", "N1": "2 N at 1.30 and 1.35 Å (110° apart) and 1 K at 2.90 Å", "N2": "1 N at 1.30 Å and 1 C at 1.37 Å (N–N–C 108°)", "N3": "1 N at 1.35 Å and 2 C at 1.36 and 1.44 Å", "H1": "1 O at 0.98 Å, facing 1 O at 1.74 Å (O–H···O 169°)", "H2, H3, H4, H5, H6 and H7": "1 C at 1.08 to 1.09 Å"}, "lowest_mixture_of_other_formulas": [{"formula": "C", "share_of_atoms": 0.302}, {"formula": "NH4CH2O2N", "space_group": "Ibam", "share_of_atoms": 0.256, "formation_energy_eV_per_atom": -0.731, "structure_is_from": "the Materials Project"}, {"formula": "NH3", "space_group": "P2_13", "share_of_atoms": 0.233, "formation_energy_eV_per_atom": -0.365, "structure_is_from": "the Materials Project"}, {"formula": "K2C3O3N3H", "space_group": "Cmcm", "share_of_atoms": 0.14, "formation_energy_eV_per_atom": -1.063}, {"formula": "K2CO3", "space_group": "P2_1/c", "share_of_atoms": 0.07, "formation_energy_eV_per_atom": -1.955, "structure_is_from": "the Materials Project"}], "energy_above_that_mixture_meV_per_atom": 212}, "measured": ["Measured at an unlisted temperature: a = 12.157 Å, b = 4.588 Å, c = 17.668 Å and β = 104.86° (Wang et al., Journal of Solid State Chemistry, 2014; COD 1562220). The relaxed volume is 6.8% smaller. In the measured cell, the relaxed fractional coordinates put every atom but H within 0.16 Å of its measured place, and every H within 0.31 Å. A measured place of H is often rough, above all where it was found with X-rays, which hardly see H and put it too near the atom that it is bonded to.", "Measured: volume 11.07 Å³/atom (296 K, diffraction).", "Measured: volume 11.08 Å³/atom (293 K, diffraction)."], "structure": {"cell": {"a": 11.877, "b": 4.532, "c": 17.212, "beta": 106.69}, "sites": [["K", "4c", 0.1185, -0.0122, 0.9302], ["C", "4c", 0.0072, 0.7116, 0.3872], ["C", "4c", 0.0297, 0.8861, 0.3263], ["C", "4c", 0.0978, 0.5344, 0.4312], ["C", "4c", 0.1403, 0.8798, 0.312], ["C", "4c", 0.1925, 0.9543, 0.1283], ["C", "4c", 0.212, 0.1414, 0.2056], ["C", "4c", 0.2085, 0.5306, 0.4161], ["C", "4c", 0.2326, 0.7027, 0.3564], ["O", "2a", 0, 0.3696, 0], ["O", "4c", 0.1082, 0.7758, 0.1118], ["O", "4c", 0.2365, 0.5003, 0.9119], ["N", "4c", 0.021, 0.1909, 0.228], ["N", "4c", 0.0404, 0.0805, 0.7274], ["N", "4c", 0.1301, 0.0757, 0.2508], ["H", "4c", 0.0485, 0.5034, 0.0409], ["H", "4c", 0.0779, 0.7132, 0.6014], ["H", "4c", 0.0848, 0.3916, 0.4784], ["H", "4c", 0.2024, 0.374, 0.1886], ["H", "4c", 0.1835, 0.1964, 0.6567], ["H", "4c", 0.1987, 0.6042, 0.7557], ["H", "4c", 0.2239, 0.8877, 0.547]], "relaxed_in": "r²SCAN+rVV10", "before_relaxation": {"source": "a measured one from the Crystallography Open Database", "space_group": "C2", "cell": {"a": 12.157, "b": 4.588, "c": 17.668, "beta": 104.86}, "sites": [["K", "4c", 0.1216, 0, 0.9315], ["C", "4c", 0.015, 0.691, 0.3867], ["C", "4c", 0.0315, 0.8602, 0.3247], ["C", "4c", 0.1038, 0.5322, 0.4281], ["C", "4c", 0.1379, 0.8639, 0.3078], ["C", "4c", 0.1877, 0.9606, 0.125], ["C", "4c", 0.2019, 0.1342, 0.2008], ["C", "4c", 0.2104, 0.5389, 0.4102], ["C", "4c", 0.2303, 0.7027, 0.3504], ["O", "2a", 0, 0.3798, 0], ["O", "4c", 0.1072, 0.7855, 0.1065], ["O", "4c", 0.2406, 0.5156, 0.9128], ["N", "4c", 0.015, 0.153, 0.2261], ["N", "4c", 0.0406, 0.0378, 0.7268], ["N", "4c", 0.1233, 0.0513, 0.2466], ["H", "4c", 0.0413, 0.5085, 0.0334], ["H", "4c", 0.055, 0.6878, 0.601], ["H", "4c", 0.0945, 0.4164, 0.4692], ["H", "4c", 0.1916, 0.3396, 0.1879], ["H", "4c", 0.1992, 0.2063, 0.6611], ["H", "4c", 0.2209, 0.6085, 0.7673], ["H", "4c", 0.2305, 0.9273, 0.5597]]}}, "notes_on_the_results": {"notes": ["DFT reaches this structure both by itself and after a learned potential has taken the relaxation's first steps. No distortion of lower symmetry was looked for, except any that an order of spins or orbitals brings, so the crystal may be unstable against one.", "Its volume ends 7% smaller than in the measured structure from which it began. The calculation leaves out thermal and zero-point expansion.", "The strongest bonds, judged by their lengths, form layers, and the shortest contact between those is H–H at 2.34 Å. Between atoms other than H it is C–C at 3.58 Å.", "No moments survive from a start with parallel spins.", "The band gap is indirect, from the zone-boundary point k = (0.5, 0.5, 0) to the zone-boundary point k = (1, 0, 0). The least direct gap lies at a point near k = (1, 0.2, −0.17). Here k is in the reciprocal axes of the conventional cell."]}, "run_times": {"relaxation_and_ground_state": ["The learned potential PET-MAD, first guess at the structure, which DFT may not use (43 atoms): 19 s on 4 vCPUs (Intel Xeon).", "r²SCAN+rVV10 single point, 2 runs (43 atoms, 25 k-points, spin-polarised): 15 to 19 s each on 16 vCPUs (AMD EPYC).", "r²SCAN+rVV10 relaxation, 4 runs (43 atoms): from 16 s (15 k-points, 7 steps) to 37 s (25 k-points, 15 steps) on 16 vCPUs (AMD EPYC), summing to 1.7 min.", "r²SCAN+rVV10 single point with band energies, 2 runs (43 atoms, 25 k-points): 16 s (bands at 41 k-points) and 25 s (bands at 47 k-points) on 16 vCPUs (AMD EPYC).", "Together these used 49 vCPU-minutes."]}}